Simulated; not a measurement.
{"formula": "BiRhSe", "space_group": "P2_13", "property": "point defect", "of": {"defect": "O on Se's site"}, "method": {"name": "HSE06 supercell at one k-point, with the atoms held where r²SCAN left them after a search in PBEsol, and corrected for its size", "program": "VASP 6.6.1, with our DFT code for the band gap and the permittivities, and pydefect 0.10.1 for the correction", "known_error": "This sort of defect wasn't checked systematically, but donors' levels deeper than 0.1 eV were 0.3 eV from measured ones on average, and anion vacancies' 0.5 eV."}, "notes": ["Charges from +2 to −2 were calculated, in a supercell of 48 atoms whose images lie 11.0 Å apart. There, at one k-point, VASP relaxed 13 defect structures with PBEsol, and then, with r²SCAN, the best at each charge that the defect held. A relaxation stops, often at its first step in the second functional, once it is predicted to gain under 4 meV more in the first or 8 meV in the second, and that gain is counted. One that runs out of steps may have up to 50 meV left. The size correction (after Kumagai and Oba) uses a static permittivity of 35.", "An electron that might trap itself beside it wasn't sought. Only the nearest neighbours are listed, so longer bonds may be left out.", "The remaining notes are on the crystal's structure and ground state.", "The ground state's two gaps alone don't show whether spin–orbit coupling has inverted the bands.", "Without spin–orbit coupling, the gap in r²SCAN of a compound of Pb, Bi or Po can be far wider than the real one, as it is in PbTe and Bi₂Te₃.", "With spin–orbit coupling a gap in r²SCAN is usually too narrow, unless the bands are inverted, so it needn't be nearer the real one than the gap without."], "structure": {"cell": {"a": 6.34}, "sites": [["Bi", "4a", 0.3709, 0.3709, 0.3709], ["Rh", "4a", 0.0127, 0.0127, 0.0127], ["Se", "4a", 0.6219, 0.6219, 0.6219]], "relaxed_in": "r²SCAN", "starting_structure": "a calculated one from the Materials Project"}, "values": {"host_band_gap_eV": 0.7, "stable_charges": [0], "transition_levels": []}, "ground_state": {"method": "r²SCAN", "program": "our DFT code", "energy_above_hull_meV_per_atom": 0, "magnetic_order": "none"}, "notes_on_the_results": {"notes": ["VASP then ran HSE06 on one of the defect's structures and on the perfect cell, with the atoms held. Those are the states that were stable in r²SCAN or might become so, and the hybrid hasn't tested any other charge. The valence-band top is the perfect cell's highest level, moved by r²SCAN's step from its k-point to the true top, and the gap of 0.7 eV is HSE06's by our DFT code. These values leave out spin–orbit coupling, which narrows the ground state's gap by 0.11 eV.", "The defect is neutral at every Fermi level, with no level found in the gap. No positive state was found to be stable in the gap. No negative state was found to be stable in the gap.", "Counting from the valence-band top, the study from r²SCAN's energies, in the same gap, has no level in the gap.", "At a charge of 0, it has 1 Bi at 2.21 Å and 3 Rh at 2.49 to 2.66 Å, where Se had 3 Rh at 2.56 Å and 1 Bi at 2.76 Å, and lies 0.3 Å off the site."]}, "run_times": {"this_property": ["Our DFT code, HSE06 single point with band energies (12 atoms, 54 k-points, bands at 4 k-points): 3.2 min on 16 vCPUs (Intel Xeon).", "Our DFT code, HSE06 single point (12 atoms, 54 k-points): 29 s on 16 vCPUs (Intel Xeon).", "Our DFT code, r²SCAN single point with band energies (12 atoms, 5×5×5 k-mesh, bands at 4 k-points): 16 s on 4 vCPUs (Intel Xeon).", "Our DFT code, r²SCAN DFPT Γ-point phonons, permittivity and Born charges with their ground state (12 atoms, 250 k-points, 360-point k-mesh for the field's response in a reduced basis): 33 min on 16 vCPUs (Intel Xeon).", "pydefect, finite-size charge corrections, 12 runs: 1 to 3 s each on 4 vCPUs (AMD EPYC), summing to 24 s.", "Its runs, timed or not, include those on the perfect crystal, and the semilocal search for the defect's structures."]}}